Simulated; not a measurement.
{"formula": "MgMoTeO6", "space_group": "P2_12_12", "property": "Seebeck coefficient against doping and temperature", "of": {"carriers": "electrons"}, "method": {"name": "Boltzmann equation at a constant relaxation time, on r²SCAN's bands with spin–orbit coupling and without rVV10", "program": "The DFT code and BoltzTraP2 26.3.1", "known_error": "In our only tests with gaps over 1 eV in r²SCAN, on three oxides and TiCoSb, whose gaps reach 2.2 eV, it fell short of all 14 measured coefficients, typically by a third. Our checks add no k-points between the lines that a note describes, so a value can occasionally be off by several times what they show, above all where many bands cross near an edge, as in a supercell."}, "notes": ["Each mass is that of one parabolic band with as many electrons and the same conductivity or Seebeck coefficient.", "While one sign of carrier conducts, the coefficient depends on how the relaxation time changes with energy, and not on its length. The second set of values has scattering in proportion to the density of states, which in doped crystals missed measurements by more, nearly always falling short, and sometimes had the wrong sign.", "Doping only moves the Fermi level in the static crystal's bands, which is crude at 10²¹ per cm³. Phonon drag and polarons are left out, and whether the crystal can be so doped or so heated isn't calculated.", "The remaining notes are on the crystal's structure and ground state.", "In a wide-gap oxide of Ti, V, Nb, Ta, Mo or W, the gap in r²SCAN+rVV10 is typically 0 to 15% below the measured edge of absorption, by our tests."], "caution": "Some of these results are doubtful; see the notes after them.", "structure": {"cell": {"a": 5.02, "b": 5.255, "c": 8.816}, "sites": [["Mg", "2a", 0, 0, 0.0317], ["Mo", "2b", 0, 0.5, 0.6889], ["Te", "2b", 0, 0.5, 0.2465], ["O", "4c", 0.1492, 0.2831, 0.5721], ["O", "4c", 0.2233, 0.671, 0.1065], ["O", "4c", 0.2346, 0.1733, 0.2068]], "relaxed_in": "r²SCAN+rVV10", "starting_structure": "a measured one from the Crystallography Open Database"}, "values": {"net_doping_per_cm3": [1e+18, 1e+19, 1e+20, 1e+21], "seebeck_coefficient_microvolt_per_K": {"300 K": [-656, -458, -264, -95], "600 K": [-742, -544, -347, -161], "900 K": [-785, -586, -388, -194]}, "seebeck_coefficient_with_scattering_by_density_of_states_microvolt_per_K": {"300 K": [-603, -406, -219, -54], "600 K": [-689, -491, -294, -109], "900 K": [-735, -537, -339, -148]}, "seebeck_coefficient_by_axis_microvolt_per_K": {"a": {"300 K": [-654, -456, -261, -87], "600 K": [-733, -534, -337, -150], "900 K": [-775, -576, -378, -185]}, "b": {"300 K": [-665, -467, -272, -106], "600 K": [-757, -558, -361, -175], "900 K": [-798, -599, -401, -206]}, "c": {"300 K": [-584, -386, -196, -109], "600 K": [-712, -514, -320, -158], "900 K": [-774, -575, -379, -193]}}, "conductivity_over_relaxation_time_1e18_per_ohm_m_s": {"300 K": [0.015, 0.15, 1.5, 14], "600 K": [0.014, 0.14, 1.4, 13], "900 K": [0.012, 0.12, 1.2, 12]}, "conductivity_over_relaxation_time_by_axis_1e18_per_ohm_m_s": {"a": {"300 K": [0.027, 0.27, 2.7, 25], "600 K": [0.024, 0.24, 2.4, 22], "900 K": [0.02, 0.2, 2.0, 18]}, "b": {"300 K": [0.017, 0.17, 1.7, 18], "600 K": [0.017, 0.17, 1.7, 17], "900 K": [0.016, 0.16, 1.6, 16]}, "c": {"300 K": [0.0012, 0.012, 0.1, 0.59], "600 K": [0.00075, 0.0075, 0.072, 0.6], "900 K": [0.0006, 0.006, 0.059, 0.54]}}, "fermi_level_above_the_conduction_band_bottom_eV": {"300 K": [-0.13, -0.07, 0.0, 0.1], "600 K": [-0.32, -0.2, -0.07, 0.07], "900 K": [-0.53, -0.35, -0.17, 0.03]}, "conductivity_mass_in_electron_masses": {"300 K": [1.9, 1.9, 1.9, 2.0], "600 K": [2.0, 2.0, 2.0, 2.1], "900 K": [2.3, 2.3, 2.3, 2.4]}, "seebeck_mass_in_electron_masses": {"300 K": [3.5, 3.5, 3.5, 3.4], "600 K": [3.4, 3.4, 3.4, 3.4], "900 K": [3.2, 3.2, 3.2, 3.0]}, "highest_power_factor_over_relaxation_time_1e10_W_per_m_K2_s": {"300 K": 14, "600 K": 34, "900 K": 44}, "doping_at_that_power_factor_per_cm3": {"300 K": 4e+20, "600 K": 1e+21, "900 K": 1e+21}, "seebeck_coefficient_at_that_power_factor_microvolt_per_K": {"300 K": -149, "600 K": -161, "900 K": -194}, "gap_of_these_bands_eV": 3.3}, "ground_state": {"method": "r²SCAN+rVV10", "program": "dft", "energy_above_hull_meV_per_atom": 11, "magnetic_order": "none"}, "notes_on_the_results": {"notes": ["The bands have a gap of 3.30 eV, against a gap of 3.33 eV without spin–orbit coupling.", "Within 0.3 eV of their bottom, the conduction bands have minima at the zone-boundary point k = (0.5, 0, 0.5) (one valley), at the zone-boundary point k = (0.5, 0, 0.5) (one valley, 0.02 eV higher) and at the zone-boundary point k = (0, 0.5, 0.5) (one valley, shared by 2 bands, 0.11 eV higher). Here k is in the reciprocal axes of the conventional cell. Valleys with a barrier of under 15 meV between them count as one. Where two bands cross, the interpolation can make the crossing look like a valley.", "The sums count the calculated bands' states within 1.2 eV of the band edges, with BoltzTraP2's limit on the Fermi function's argument (fd._FD_XMAX) set to 60. For the second set, our script finds the mean squared velocity at each energy in bins of 0.005 meV, on up to eight randomly shifted k-meshes.", "BoltzTraP2 interpolated the bands from 538 k-points that symmetry leaves distinct, and misses further points near the edges by about 1 meV. The crystal's lattice planes lie up to 8.8 Å apart, so each k-point near a band edge was put on a line of 12 across the zone, at right angles to those planes. As a check, the sums were repeated with lines of half as many, and with a Fourier series that is smoother from one line to the next, each time with other random shifts. That changes the given tables of Seebeck coefficients and conductivities by 5% or less, with a coefficient's size taken as at least 86 μV/K and at most 500.", "The values without an axis are for grains of all orientations side by side. It can conduct under 5% as well along c as it does at best, so the coefficient there is of little use.", "The highest power factor is sought among the dopings of 10¹⁷ to 10²¹ per cm³ that give the coefficient the carriers' own sign, and leave the Fermi level within 0.5 eV of the gap. At 600 and 900 K it is still rising at one of those limits."]}, "run_times": {"this_property": ["r²SCAN single point, 2 runs (18 atoms): 19 s (48 k-points) and 27 s (150 k-points) on 4 vCPUs (AMD EPYC).", "r²SCAN single point with band energies (18 atoms, 48 k-points, bands at 72 k-points): 12 s on 16 vCPUs (AMD EPYC).", "r²SCAN single point with band energies, 2 runs (18 atoms, 48 k-points): 19 s (bands at 27 k-points) and 22 s (bands at 35 k-points) on 4 vCPUs (AMD EPYC).", "r²SCAN+SOC single point with band energies, 5 runs (18 atoms, 48 k-points): from 42 s (bands at 55 k-points) to 2.1 min (bands at 164 k-points) on 16 vCPUs, summing to 6.9 min.", "BoltzTraP2, band interpolation and Boltzmann transport, 3 runs (18 atoms, 28 bands): from 38 s to 42 s (both of those: 538 irreducible k-points) on 4 vCPUs (AMD EPYC), summing to 2.0 min.", "BoltzTraP2, band interpolation and search for valleys (18 atoms, 28 bands, 216 irreducible k-points): 3 s on 4 vCPUs (AMD EPYC).", "Together these used 2.1 vCPU-hours."]}}